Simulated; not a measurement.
{"material": "Sn on Ga₂AsSb(001)", "family": "semiconductors under one contact", "design": {"semiconductor": "Ga2AsSb", "face": "(001)", "contact": "Sn"}, "name": "Sn on Ga₂AsSb(001)", "semiconductor": "Ga2AsSb", "semiconductor_face": "(001)", "contact": "Sn", "contact_structure": "white tin", "contact_space_group": "I4_1/amd", "spin": "none, so any magnetic order is left out", "terminating_element": null, "segregated_element": null, "method": "Periodic cells of alternating semiconductor and contact, each with two interfaces and its own orientation of the contact, which takes the strain. The learned potential PET-MAD chose each cell's endings and arrangement. Our DFT code then relaxed all but the semiconductor's middle in r²SCAN (PAW, 480 eV). A barrier joins r²SCAN's Fermi level to the bulk's HSE06 band edges through the electrostatic potential in that middle, with spin–orbit coupling in the valence edge. It and the interface energy are means of the cell's two interfaces. The interface energy is against the bulk semiconductor and the strained contact, whose strain energy is the learned potential's, at the chemical potentials given, which are in the middle of any range that is left free, and against the pure element for any added atoms. That with no reservoir has each cell at the potentials that favour it least, of those that the two crystals allow with the difference between the two mixed elements held as given. A relaxation has settled once its forces are under 0.12 eV/Å and the next step promises under 0.03 eV, or once they are under 0.35 eV/Å and two steps have gained under 0.03 eV.", "check_against_measurements": {"summary": "The calculated electron barriers were compared with 84 published values, for cleanly laid metals and a few silicides on 16 semiconductors, and their difference between two semiconductors under one contact was 0.42 eV off (root mean square), or 0.38 eV without two partly finished cases. Diamond, SiC, GaN and ZnO were then set aside, as their barriers had been 0.6 to 1.2 eV off in separate checks of changing the contact, and on the other eleven it was 0.30 eV off, against 0.58 eV for predicting none, with barriers that were 0.16 eV too low on average, and nearly 0.4 eV on ZnS, ZnTe and CdTe. The difference between two contacts on one III–V crystal was worse than predicting none, and so was that between two nitrides or other such compounds on Si or Ge. On Ge, counting a later comparison, six of the seven contacts that were calculated under 0.35 eV measure 0.49 to 0.60. The ordered alloys, InAs, GaSb, AlSb, AlP, BP, BAs, BeTe, CdSe, the polar faces of CdS, compound contacts on any of these but Si and Ge, hole barriers, interface energies and the effect of changing the face are unchecked.", "properties": {"electron barrier": {"bar": "missed, with an error in a change of 0.42 eV, against a bar of 0.40 and 1.50 for predicting no change, once two partly finished cases are counted", "least_change_taken_as_resolved": "0.45 eV"}}, "failed": {"a barrier's change between two contacts on one III–V crystal": "an error in a change of 0.22 eV, against a bar of 0.40 and 0.17 for predicting no change", "a barrier's change between two nitrides or other such compounds on Si or Ge": "an error in a change of 0.36 eV, against a bar of 0.40 and 0.26 for predicting no change"}}, "notes": ["arsenic's chemical potential is against its layers as r²SCAN relaxed them, which lie much further apart than in grey arsenic", "every interface is clean and at 0 K; the search lets the outer 3 to 4 Å of each crystal mix, which for a reactive metal can take up most or all of the contact, as that may be only 11 Å thick", "the search is short and can miss the lowest arrangement, and the barriers have no image lowering or band bending", "the k-mesh is shifted to leave out the zone's centre, so states at a band's very edge aren't sampled; a negative barrier means that the Fermi level lies in the band, and its size is rough", "VASP supplied the band edges' small steps from the k-mesh to the true extrema, and the spin–orbit shift", "the two mixed elements' chemical potentials differ as the energies of formation of GaAs and GaSb do, or as nearly as the contact allows", "Ga₂AsSb is an ordered crystal, which stands for the alloy with equal parts", "a parent compound's calculated gap is 0.2 to 0.4 eV too narrow, so this crystal's is probably narrower than the real alloy's"], "caution": "Some of these results are doubtful; see the notes after them.", "electron_barrier_eV": 0.12, "hole_barrier_eV": 0.29, "hse06_band_gap_eV": 0.41, "interface_energy_J_per_m2": 0.43, "interface_energy_with_no_reservoir_J_per_m2": 0.49, "values_are": "means over the cells", "cells_without_a_result": 0, "barrier_standard_error_eV": 0.08, "barrier_standard_error_is": "from the 0.14 eV by which such a contact's cells usually scatter", "chemical_potentials_against_the_elements_eV": {"Ga": -0.2, "As": -0.63, "Sb": -0.2, "Sn": 0.0}, "cells": [{"contact_face": "(110)", "contact_strains_percent": [5.9, -6.8], "area_angstrom2": 52.3, "formula": "As12Ga24Sb15Sn32", "electron_barrier_eV": 0.1, "hole_barrier_eV": 0.31, "interface_energy_J_per_m2": 0.37, "k_mesh": [6, 4, 1], "largest_force_eV_per_angstrom": 0.071, "relaxation_settled": true, "thickest_mixed_layer_angstrom": 0.0, "contact_atoms": 32, "contact_atoms_over_3.6_angstrom_from_the_semiconductors": 26, "structure_from_the_learned_potential": {"lattice_angstrom": [[4.176, 4.176, 0.0], [-8.351, 4.176, 0.0], [0.311, -2.465, 43.72]], "species": ["Sn", "Sn", "Sn", "Sn", "Sn", "Sn", "Sn", "Sn", "Sn", "Sb", "Sb", "Sb", "Ga", "Ga", "Ga", "As", "As", "As", "Ga", "Ga", "Ga", "Sb", "Sb", "Sb", "Ga", "Ga", "Ga", "As", "As", "As", "Ga", "Ga", "Ga", "Sb", "Sb", "Sb", "Ga", "Ga", "Ga", "As", "As", "As", "Ga", "Ga", "Ga", "Sb", "Sb", "Sb", "Ga", "Ga", "Ga", "As", "As", "As", "Ga", "Ga", "Ga", "Sb", "Sb", "Sb", "Sn", "Sn", "Sn", "Sn", "Sn", "Sn", "Sn", "Sn", "Sn", "Sn", "Sn", "Sn", "Sn", "Sn", "Sn", "Sn", "Sn", "Sn", "Sn", "Sn", "Sn", "Sn", "Sn"], "cartesian_positions_angstrom": [[0.207, 1.086, -15.796], [-3.908, 2.922, -15.973], [-4.205, 6.179, -15.663], [0.013, 4.135, -15.499], [-2.348, 4.353, -13.84], [2.407, 3.89, -13.862], [-2.133, 6.821, -12.195], [-2.075, 2.037, -12.113], [-6.247, 5.707, -12.142], [-0.055, 6.272, -10.287], [0.039, 2.098, -10.251], [-4.17, 6.278, -10.264], [-0.002, 4.199, -8.656], [-4.122, 4.181, -8.677], [4.133, 4.184, -8.658], [-6.256, 4.18, -7.324], [2.075, 4.186, -7.271], [-2.075, 4.176, -7.273], [-2.086, 6.284, -5.908], [-6.266, 6.253, -5.908], [-2.088, 2.094, -5.891], [-4.176, 2.088, -4.326], [-4.176, 6.264, -4.326], [0.0, 2.088, -4.326], [-4.176, 4.176, -2.748], [0.0, 0.0, -2.748], [0.0, 4.176, -2.748], [-6.264, 4.176, -1.374], [2.088, 4.176, -1.374], [-2.088, 4.176, -1.374], [-2.088, 6.264, 0.0], [-6.264, 6.264, 0.0], [-2.088, 2.088, 0.0], [-4.176, 2.088, 1.579], [-4.176, 6.264, 1.579], [0.0, 2.088, 1.579], [-4.176, 4.176, 3.158], [0.0, 0.0, 3.158], [0.0, 4.176, 3.158], [-6.264, 4.176, 4.531], [2.088, 4.176, 4.531], [-2.088, 4.176, 4.531], [-2.082, 6.265, 5.906], [-6.266, 6.264, 5.906], [-2.098, 2.088, 5.904], [-0.01, 2.078, 7.484], [-4.172, 6.258, 7.486], [-4.175, 2.082, 7.504], [-8.352, 4.17, 9.063], [-0.012, 4.156, 9.069], [-4.16, 4.181, 9.075], [2.081, 4.143, 10.444], [-6.261, 4.192, 10.446], [-2.082, 4.167, 10.478], [-2.069, 6.302, 11.817], [-2.123, 2.033, 11.814], [2.078, 2.08, 11.867], [-0.006, 6.285, 13.45], [-4.128, 6.206, 13.433], [-0.062, 2.077, 13.419], [-3.64, 4.162, 15.393], [-0.55, 4.176, 15.321], [-8.254, 4.151, 15.314], [-6.037, 4.791, 17.22], [-6.49, 7.8, 16.913], [-1.577, 5.908, 17.796], [-1.756, 2.288, 17.747], [-4.034, 6.057, 19.428], [-8.153, 4.907, 19.499], [0.221, 3.989, 19.528], [-3.842, 3.068, 19.676], [-1.863, 3.304, 21.855], [-1.898, 6.468, 21.626], [-6.074, 5.416, 21.641], [-6.019, 8.583, 21.674], [-3.917, 8.044, 23.817], [-7.89, 6.99, 23.747], [0.22, 5.948, 23.778], [-3.8, 4.928, 23.69], [-1.892, 4.933, 26.15], [-5.792, 3.86, 25.74], [-5.864, 6.985, 25.969], [-1.693, 1.815, 25.8]]}, "structure_relaxed_in_r2scan": {"lattice_angstrom": [[4.176, 4.176, 0.0], [-8.351, 4.176, 0.0], [0.266, -2.707, 43.781]], "species": ["Sn", "Sn", "Sn", "Sn", "Sn", "Sn", "Sn", "Sn", "Sn", "Sb", "Sb", "Sb", "Ga", "Ga", "Ga", "As", "As", "As", "Ga", "Ga", "Ga", "Sb", "Sb", "Sb", "Ga", "Ga", "Ga", "As", "As", "As", "Ga", "Ga", "Ga", "Sb", "Sb", "Sb", "Ga", "Ga", "Ga", "As", "As", "As", "Ga", "Ga", "Ga", "Sb", "Sb", "Sb", "Ga", "Ga", "Ga", "As", "As", "As", "Ga", "Ga", "Ga", "Sb", "Sb", "Sb", "Sn", "Sn", "Sn", "Sn", "Sn", "Sn", "Sn", "Sn", "Sn", "Sn", "Sn", "Sn", "Sn", "Sn", "Sn", "Sn", "Sn", "Sn", "Sn", "Sn", "Sn", "Sn", "Sn"], "cartesian_positions_angstrom": [[0.362, 1.086, -15.528], [-3.907, 2.953, -15.968], [-4.357, 6.094, -15.78], [-0.067, 4.146, -15.503], [-2.384, 4.297, -13.769], [2.387, 3.936, -13.867], [-2.136, 6.815, -12.188], [-2.082, 2.024, -12.044], [-6.243, 5.714, -12.174], [-0.086, 6.241, -10.258], [0.069, 2.092, -10.237], [-4.176, 6.273, -10.263], [-0.008, 4.176, -8.634], [-4.11, 4.173, -8.682], [4.129, 4.173, -8.656], [-6.252, 4.173, -7.326], [2.075, 4.18, -7.262], [-2.079, 4.169, -7.257], [-2.085, 6.286, -5.909], [-6.264, 6.241, -5.911], [-2.089, 2.084, -5.889], [-4.176, 2.088, -4.326], [-4.176, 6.264, -4.326], [0.0, 2.088, -4.326], [-4.176, 4.176, -2.748], [0.0, 0.0, -2.748], [0.0, 4.176, -2.748], [-6.264, 4.176, -1.374], [2.088, 4.176, -1.374], [-2.088, 4.176, -1.374], [-2.088, 6.264, 0.0], [-6.264, 6.264, 0.0], [-2.088, 2.088, 0.0], [-4.176, 2.088, 1.579], [-4.176, 6.264, 1.579], [0.0, 2.088, 1.579], [-4.176, 4.176, 3.158], [0.0, 0.0, 3.158], [0.0, 4.176, 3.158], [-6.264, 4.176, 4.531], [2.088, 4.176, 4.531], [-2.088, 4.176, 4.531], [-2.078, 6.263, 5.905], [-6.26, 6.262, 5.907], [-2.093, 2.086, 5.902], [-0.006, 2.08, 7.468], [-4.165, 6.255, 7.474], [-4.171, 2.08, 7.489], [-8.344, 4.169, 9.044], [-0.011, 4.154, 9.055], [-4.148, 4.175, 9.062], [2.092, 4.124, 10.405], [-6.254, 4.2, 10.41], [-2.074, 4.166, 10.455], [-2.073, 6.315, 11.782], [-2.085, 2.009, 11.766], [2.105, 2.076, 11.849], [0.019, 6.316, 13.355], [-4.113, 6.216, 13.423], [-0.037, 2.085, 13.378], [-3.63, 4.138, 15.34], [-0.6, 4.238, 15.171], [-8.206, 4.172, 15.298], [-6.018, 4.829, 17.256], [-6.55, 7.84, 16.73], [-1.612, 5.895, 17.799], [-1.774, 2.307, 17.845], [-3.973, 6.068, 19.576], [-8.147, 4.922, 19.508], [0.355, 4.075, 19.329], [-3.852, 3.03, 19.722], [-1.806, 3.406, 21.998], [-1.919, 6.567, 21.717], [-6.163, 5.543, 21.645], [-6.019, 8.619, 21.7], [-3.953, 7.925, 23.849], [-7.955, 6.888, 23.934], [0.349, 5.813, 23.69], [-3.913, 4.855, 23.682], [-2.034, 4.991, 26.266], [-5.867, 3.98, 25.726], [-5.737, 7.016, 26.081], [-1.812, 1.914, 25.976]]}}, {"contact_face": "(110)", "contact_strains_percent": [4.9, 0.4], "area_angstrom2": 69.7, "formula": "As15Ga28Sb16Sn42", "electron_barrier_eV": 0.1, "hole_barrier_eV": 0.31, "interface_energy_J_per_m2": 0.43, "rough_electron_barriers_at_the_semiconductors_upper_and_lower_faces_from_the_field_in_its_middle_eV": [-0.02, 0.23], "k_mesh": [4, 4, 1], "largest_force_eV_per_angstrom": 0.068, "relaxation_settled": true, "thickest_mixed_layer_angstrom": 0.0, "contact_atoms": 42, "contact_atoms_over_3.6_angstrom_from_the_semiconductors": 33, "structure_from_the_learned_potential": {"lattice_angstrom": [[-8.351, 0.0, 0.0], [-4.176, -8.351, 0.0], [-2.401, -0.945, 39.954]], "species": ["Sn", "Sn", "Sn", "Sn", "Sn", "Sn", "Sn", "Sn", "Sn", "Sn", "Sn", "Sb", "Sb", "Sb", "Sb", "Ga", "Ga", "Ga", "Ga", "As", "As", "As", "As", "Ga", "Ga", "Ga", "Ga", "Sb", "Sb", "Sb", "Sb", "Ga", "Ga", "Ga", "Ga", "As", "As", "As", "As", "Ga", "Ga", "Ga", "Ga", "Sb", "Sb", "Sb", "Sb", "Ga", "Ga", "Ga", "Ga", "As", "As", "As", "As", "Ga", "Ga", "Ga", "Ga", "Sb", "Sb", "Sb", "Sb", "Ga", "Ga", "Ga", "Ga", "As", "As", "As", "Sn", "Sn", "Sn", "Sn", "Sn", "Sn", "Sn", "Sn", "Sn", "Sn", "Sn", "Sn", "Sn", "Sn", "Sn", "Sn", "Sn", "Sn", "Sn", "Sn", "Sn", "Sn", "Sn", "Sn", "Sn", "Sn", "Sn", "Sn", "Sn", "Sn", "Sn"], "cartesian_positions_angstrom": [[-8.319, 0.031, -15.149], [-4.256, -1.918, -15.181], [-8.436, -6.363, -15.146], [-8.444, -3.24, -15.002], [-4.258, -5.005, -14.946], [-2.48, -0.025, -13.55], [-5.973, 0.012, -13.427], [-6.247, -5.689, -12.239], [-10.468, -5.729, -12.118], [-6.279, -2.604, -12.125], [-2.038, -2.666, -12.203], [-8.322, -6.184, -10.278], [-4.138, -2.158, -10.278], [-4.222, -6.216, -10.26], [-8.366, -2.12, -10.244], [-8.336, -8.344, -8.748], [-12.533, -8.339, -8.695], [-4.18, -4.174, -8.62], [-8.348, -4.17, -8.616], [-10.44, -4.178, -7.26], [-6.263, -4.164, -7.254], [-10.427, -8.345, -7.331], [-2.094, 0.004, -7.312], [-10.438, -6.268, -5.909], [-6.265, -6.261, -5.906], [-6.263, -2.07, -5.908], [-2.09, -2.082, -5.907], [-8.351, -6.264, -4.326], [-4.176, -6.264, -4.326], [-4.176, -2.088, -4.326], [-8.351, -2.088, -4.326], [-8.351, -4.176, -2.748], [-4.176, -4.176, -2.748], [-4.176, 0.0, -2.748], [0.0, 0.0, -2.748], [-10.439, -4.176, -1.374], [-6.264, -4.176, -1.374], [-10.439, -8.351, -1.374], [-2.088, 0.0, -1.374], [-10.439, -6.264, 0.0], [-6.264, -6.264, 0.0], [-6.264, -2.088, 0.0], [-2.088, -2.088, 0.0], [-8.351, -6.264, 1.579], [-4.176, -6.264, 1.579], [-4.176, -2.088, 1.579], [-8.351, -2.088, 1.579], [-8.351, -4.176, 3.158], [-4.176, -4.176, 3.158], [-4.176, 0.0, 3.158], [0.0, 0.0, 3.158], [-10.439, -4.176, 4.531], [-6.264, -4.176, 4.531], [-10.439, -8.351, 4.531], [-2.088, 0.0, 4.531], [-10.454, -6.27, 5.898], [-6.258, -6.261, 5.906], [-6.256, -2.089, 5.907], [-2.101, -2.081, 5.898], [-8.361, -6.229, 7.477], [-8.359, -2.134, 7.479], [-4.173, -2.057, 7.513], [-4.176, -6.305, 7.512], [-4.171, -4.182, 9.038], [-8.453, -4.183, 9.112], [-8.286, -8.274, 9.08], [-8.289, -0.087, 9.08], [-2.011, -0.068, 10.482], [-10.361, -8.302, 10.476], [-2.182, -4.186, 10.464], [-6.317, -4.193, 10.642], [-10.99, -6.261, 12.079], [-2.647, -2.115, 12.08], [-5.543, -1.884, 12.249], [-5.527, -6.501, 12.262], [-7.568, -4.219, 13.357], [-1.121, -2.206, 14.568], [-9.449, -6.229, 14.555], [-5.505, -0.829, 14.995], [-5.494, -7.606, 14.993], [-5.487, -4.197, 15.353], [-7.351, -2.4, 16.908], [-3.209, -1.024, 16.826], [-11.557, -7.454, 16.831], [-7.307, -6.059, 16.9], [-2.648, -4.237, 16.238], [-9.31, -4.204, 18.794], [-5.12, -2.552, 18.904], [-0.952, -0.809, 18.877], [-9.294, -7.592, 18.859], [-5.103, -5.85, 18.92], [-6.98, -4.254, 20.851], [-2.807, -2.594, 20.792], [-7.012, -0.92, 20.827], [-6.979, -7.554, 20.839], [-2.745, -5.922, 20.85], [-8.834, -5.773, 22.975], [-4.647, -4.235, 22.893], [-0.61, -2.567, 22.874], [-4.852, -0.842, 22.965], [-4.826, -7.432, 22.94]]}, "structure_relaxed_in_r2scan": {"lattice_angstrom": [[-8.351, 0.0, 0.0], [-4.176, -8.351, 0.0], [-2.355, -0.975, 40.007]], "species": ["Sn", "Sn", "Sn", "Sn", "Sn", "Sn", "Sn", "Sn", "Sn", "Sn", "Sn", "Sb", "Sb", "Sb", "Sb", "Ga", "Ga", "Ga", "Ga", "As", "As", "As", "As", "Ga", "Ga", "Ga", "Ga", "Sb", "Sb", "Sb", "Sb", "Ga", "Ga", "Ga", "Ga", "As", "As", "As", "As", "Ga", "Ga", "Ga", "Ga", "Sb", "Sb", "Sb", "Sb", "Ga", "Ga", "Ga", "Ga", "As", "As", "As", "As", "Ga", "Ga", "Ga", "Ga", "Sb", "Sb", "Sb", "Sb", "Ga", "Ga", "Ga", "Ga", "As", "As", "As", "Sn", "Sn", "Sn", "Sn", "Sn", "Sn", "Sn", "Sn", "Sn", "Sn", "Sn", "Sn", "Sn", "Sn", "Sn", "Sn", "Sn", "Sn", "Sn", "Sn", "Sn", "Sn", "Sn", "Sn", "Sn", "Sn", "Sn", "Sn", "Sn", "Sn", "Sn"], "cartesian_positions_angstrom": [[-8.272, 0.048, -15.157], [-4.26, -1.984, -15.186], [-8.435, -6.301, -15.175], [-8.419, -3.174, -15.004], [-4.234, -5.038, -14.861], [-2.562, -0.035, -13.608], [-5.928, -0.03, -13.415], [-6.212, -5.649, -12.265], [-10.461, -5.735, -12.096], [-6.307, -2.612, -12.069], [-2.059, -2.696, -12.198], [-8.291, -6.202, -10.294], [-4.14, -2.143, -10.267], [-4.22, -6.215, -10.26], [-8.408, -2.12, -10.234], [-8.336, -8.338, -8.741], [-12.543, -8.337, -8.695], [-4.176, -4.174, -8.62], [-8.345, -4.184, -8.625], [-10.436, -4.183, -7.26], [-6.262, -4.166, -7.253], [-10.431, -8.346, -7.334], [-2.098, 0.006, -7.304], [-10.439, -6.274, -5.913], [-6.264, -6.262, -5.908], [-6.263, -2.069, -5.914], [-2.088, -2.084, -5.912], [-8.351, -6.264, -4.326], [-4.176, -6.264, -4.326], [-4.176, -2.088, -4.326], [-8.351, -2.088, -4.326], [-8.351, -4.176, -2.748], [-4.176, -4.176, -2.748], [-4.176, 0.0, -2.748], [0.0, 0.0, -2.748], [-10.439, -4.176, -1.374], [-6.264, -4.176, -1.374], [-10.439, -8.351, -1.374], [-2.088, 0.0, -1.374], [-10.439, -6.264, 0.0], [-6.264, -6.264, 0.0], [-6.264, -2.088, 0.0], [-2.088, -2.088, 0.0], [-8.351, -6.264, 1.579], [-4.176, -6.264, 1.579], [-4.176, -2.088, 1.579], [-8.351, -2.088, 1.579], [-8.351, -4.176, 3.158], [-4.176, -4.176, 3.158], [-4.176, 0.0, 3.158], [0.0, 0.0, 3.158], [-10.439, -4.176, 4.531], [-6.264, -4.176, 4.531], [-10.439, -8.351, 4.531], [-2.088, 0.0, 4.531], [-10.456, -6.272, 5.899], [-6.259, -6.261, 5.911], [-6.258, -2.09, 5.911], [-2.108, -2.08, 5.902], [-8.369, -6.22, 7.473], [-8.369, -2.137, 7.471], [-4.179, -2.055, 7.509], [-4.175, -6.303, 7.505], [-4.166, -4.182, 9.028], [-8.462, -4.176, 9.115], [-8.316, -8.27, 9.069], [-8.318, -0.086, 9.066], [-2.05, -0.051, 10.45], [-10.404, -8.309, 10.453], [-2.19, -4.178, 10.454], [-6.304, -4.186, 10.602], [-11.022, -6.263, 12.063], [-2.656, -2.1, 12.075], [-5.575, -1.88, 12.233], [-5.574, -6.49, 12.248], [-7.657, -4.237, 13.326], [-1.157, -2.217, 14.622], [-9.497, -6.258, 14.569], [-5.49, -0.859, 14.985], [-5.5, -7.597, 14.985], [-5.482, -4.185, 15.222], [-7.327, -2.421, 16.856], [-3.184, -1.045, 16.865], [-11.507, -7.497, 16.841], [-7.231, -6.003, 16.914], [-2.692, -4.275, 16.316], [-9.243, -4.253, 18.831], [-5.11, -2.538, 18.927], [-0.969, -0.847, 18.93], [-9.254, -7.546, 18.896], [-5.051, -5.91, 18.959], [-6.918, -4.239, 20.878], [-2.785, -2.538, 20.842], [-6.96, -0.882, 20.838], [-7.0, -7.545, 20.887], [-2.75, -5.906, 20.864], [-8.774, -5.75, 23.092], [-4.59, -4.225, 22.908], [-0.559, -2.61, 22.894], [-4.806, -0.834, 23.021], [-4.806, -7.399, 22.987]]}}, {"contact_face": "(110)", "contact_strains_percent": [0.4, -1.7], "area_angstrom2": 104.6, "formula": "As24Ga47Sb24Sn64", "electron_barrier_eV": 0.17, "hole_barrier_eV": 0.24, "interface_energy_J_per_m2": 0.5, "rough_electron_barriers_at_the_semiconductors_upper_and_lower_faces_from_the_field_in_its_middle_eV": [0.29, 0.06], "k_mesh": [4, 2, 1], "largest_force_eV_per_angstrom": 0.096, "relaxation_settled": true, "thickest_mixed_layer_angstrom": 0.0, "contact_atoms": 64, "contact_atoms_over_3.6_angstrom_from_the_semiconductors": 51, "structure_from_the_learned_potential": {"lattice_angstrom": [[8.351, 0.0, 0.0], [0.0, 12.527, 0.0], [-1.832, 2.386, 41.737]], "species": ["Sn", "Sn", "Sn", "Sn", "Sn", "Sn", "Sn", "Sn", "Sn", "Sn", "Sn", "Sn", "Sn", "Sn", "Sn", "Sn", "Sn", "Sb", "Sb", "Sb", "Sb", "Sb", "Sb", "Ga", "Ga", "Ga", "Ga", "Ga", "Ga", "As", "As", "As", "As", "As", "As", "Ga", "Ga", "Ga", "Ga", "Ga", "Ga", "Sb", "Sb", "Sb", "Sb", "Sb", "Sb", "Ga", "Ga", "Ga", "Ga", "Ga", "Ga", "As", "As", "As", "As", "As", "As", "Ga", "Ga", "Ga", "Ga", "Ga", "Ga", "Sb", "Sb", "Sb", "Sb", "Sb", "Sb", "Ga", "Ga", "Ga", "Ga", "Ga", "Ga", "As", "As", "As", "As", "As", "As", "Ga", "Ga", "Ga", "Ga", "Ga", "Ga", "Sb", "Sb", "Sb", "Sb", "Sb", "Sb", "Ga", "Ga", "Ga", "Ga", "Ga", "Ga", "As", "As", "As", "As", "As", "As", "Ga", "Ga", "Ga", "Ga", "Ga", "Sn", "Sn", "Sn", "Sn", "Sn", "Sn", "Sn", "Sn", "Sn", "Sn", "Sn", "Sn", "Sn", "Sn", "Sn", "Sn", "Sn", "Sn", "Sn", "Sn", "Sn", "Sn", "Sn", "Sn", "Sn", "Sn", "Sn", "Sn", "Sn", "Sn", "Sn", "Sn", "Sn", "Sn", "Sn", "Sn", "Sn", "Sn", "Sn", "Sn", "Sn", "Sn", "Sn", "Sn", "Sn", "Sn", "Sn"], "cartesian_positions_angstrom": [[8.367, 2.054, -15.368], [8.664, 5.723, -15.581], [8.228, 11.163, -15.574], [4.084, 10.193, -15.305], [4.302, 0.726, -15.404], [4.179, 3.878, -15.292], [4.443, 6.912, -15.315], [1.775, 8.249, -14.148], [6.998, 8.433, -14.265], [1.797, 3.752, -13.663], [6.545, 0.484, -13.605], [2.029, 10.918, -12.346], [6.317, 5.795, -12.358], [2.059, 6.191, -12.083], [6.288, 2.791, -11.943], [6.281, 10.468, -12.201], [2.062, 1.418, -11.99], [4.1, 10.47, -10.366], [4.274, 6.233, -10.334], [0.037, 10.475, -10.298], [-0.081, 6.243, -10.259], [4.163, 2.098, -10.2], [8.364, 2.094, -10.142], [-0.002, 8.372, -8.709], [4.178, 8.364, -8.748], [4.222, 12.495, -8.667], [4.139, 4.211, -8.644], [8.295, 12.497, -8.626], [0.062, 4.211, -8.612], [6.25, -0.023, -7.238], [6.267, 4.176, -7.3], [6.256, 8.36, -7.327], [2.092, 12.528, -7.314], [2.106, 4.209, -7.227], [2.096, 8.36, -7.332], [6.26, 10.414, -5.893], [6.26, 2.099, -5.899], [6.261, 6.269, -5.918], [2.091, 10.446, -5.919], [2.091, 2.078, -5.902], [2.091, 6.306, -5.893], [0.0, 10.439, -4.326], [8.351, 2.088, -4.326], [0.0, 6.264, -4.326], [4.176, 10.439, -4.326], [4.176, 2.088, -4.326], [4.176, 6.264, -4.326], [0.0, 0.0, -2.748], [8.351, 4.176, -2.748], [8.351, 8.351, -2.748], [4.176, 12.527, -2.748], [4.176, 4.176, -2.748], [4.176, 8.351, -2.748], [6.264, 0.0, -1.374], [6.264, 4.176, -1.374], [6.264, 8.351, -1.374], [2.088, 12.527, -1.374], [2.088, 4.176, -1.374], [2.088, 8.351, -1.374], [6.264, 10.439, 0.0], [6.264, 2.088, 0.0], [6.264, 6.264, 0.0], [2.088, 10.439, 0.0], [2.088, 2.088, 0.0], [2.088, 6.264, 0.0], [0.0, 10.439, 1.579], [8.351, 2.088, 1.579], [0.0, 6.264, 1.579], [4.176, 10.439, 1.579], [4.176, 2.088, 1.579], [4.176, 6.264, 1.579], [0.0, 0.0, 3.158], [8.351, 4.176, 3.158], [8.351, 8.351, 3.158], [4.176, 12.527, 3.158], [4.176, 4.176, 3.158], [4.176, 8.351, 3.158], [6.264, 0.0, 4.531], [6.264, 4.176, 4.531], [6.264, 8.351, 4.531], [2.088, 12.527, 4.531], [2.088, 4.176, 4.531], [2.088, 8.351, 4.531], [6.262, 10.438, 5.898], [6.258, 2.094, 5.914], [6.266, 6.261, 5.911], [2.085, 10.439, 5.899], [2.091, 2.094, 5.912], [2.082, 6.26, 5.913], [-0.003, 10.4, 7.475], [4.174, 10.444, 7.473], [4.174, 6.242, 7.486], [0.0, 2.112, 7.493], [8.349, 6.267, 7.515], [4.173, 2.084, 7.518], [8.329, 12.51, 8.996], [4.175, 8.349, 9.027], [4.188, -0.019, 9.089], [-0.005, 8.348, 9.12], [4.197, 4.176, 9.106], [8.337, 4.186, 9.113], [2.026, 12.452, 10.404], [6.313, 12.494, 10.438], [2.139, 8.354, 10.447], [6.204, 8.344, 10.447], [2.098, 4.248, 10.502], [6.263, 4.191, 10.538], [6.274, 2.055, 11.814], [6.259, 10.411, 11.865], [2.072, 10.41, 11.879], [6.25, 6.302, 11.916], [2.129, 6.328, 11.927], [2.074, 2.051, 12.036], [8.329, 9.75, 13.346], [4.168, 11.05, 13.342], [8.36, 6.879, 13.352], [4.357, 1.374, 13.458], [4.195, 6.322, 13.602], [8.155, 1.988, 13.682], [4.166, 8.077, 15.906], [-0.047, 0.124, 15.878], [4.145, 4.737, 15.997], [-0.113, 3.527, 16.093], [-0.014, 6.402, 16.125], [-0.157, 9.747, 16.183], [4.054, 10.971, 16.171], [4.09, 1.864, 16.22], [6.524, 1.645, 17.77], [2.16, 0.175, 17.816], [6.172, 4.811, 18.12], [1.988, 3.301, 18.111], [6.376, 7.875, 17.82], [2.386, 6.42, 17.755], [6.224, 11.108, 18.103], [2.065, 9.487, 18.05], [-0.008, 1.754, 20.165], [4.182, 0.259, 20.149], [0.089, 4.928, 20.158], [4.27, 3.324, 20.13], [0.04, 8.004, 20.154], [4.18, 6.502, 20.201], [0.163, 11.202, 20.128], [4.35, 9.581, 20.103], [6.443, 3.188, 22.174], [2.22, 1.606, 22.225], [6.478, 6.283, 22.206], [2.333, 4.726, 22.168], [6.564, 9.458, 22.143], [2.232, 7.912, 22.243], [6.439, 0.002, 22.18], [2.414, 11.008, 22.085], [0.126, 3.365, 24.426], [4.355, 2.042, 24.252], [0.375, 6.488, 24.243], [4.398, 5.169, 24.445], [0.375, 9.69, 24.316], [4.561, 8.297, 24.197], [0.259, 0.234, 24.238], [4.339, 11.413, 24.444]]}, "structure_relaxed_in_r2scan": {"lattice_angstrom": [[8.351, 0.0, 0.0], [0.0, 12.527, 0.0], [-1.765, 2.386, 41.784]], "species": ["Sn", "Sn", "Sn", "Sn", "Sn", "Sn", "Sn", "Sn", "Sn", "Sn", "Sn", "Sn", "Sn", "Sn", "Sn", "Sn", "Sn", "Sb", "Sb", "Sb", "Sb", "Sb", "Sb", "Ga", "Ga", "Ga", "Ga", "Ga", "Ga", "As", "As", "As", "As", "As", "As", "Ga", "Ga", "Ga", "Ga", "Ga", "Ga", "Sb", "Sb", "Sb", "Sb", "Sb", "Sb", "Ga", "Ga", "Ga", "Ga", "Ga", "Ga", "As", "As", "As", "As", "As", "As", "Ga", "Ga", "Ga", "Ga", "Ga", "Ga", "Sb", "Sb", "Sb", "Sb", "Sb", "Sb", "Ga", "Ga", "Ga", "Ga", "Ga", "Ga", "As", "As", "As", "As", "As", "As", "Ga", "Ga", "Ga", "Ga", "Ga", "Ga", "Sb", "Sb", "Sb", "Sb", "Sb", "Sb", "Ga", "Ga", "Ga", "Ga", "Ga", "Ga", "As", "As", "As", "As", "As", "As", "Ga", "Ga", "Ga", "Ga", "Ga", "Sn", "Sn", "Sn", "Sn", "Sn", "Sn", "Sn", "Sn", "Sn", "Sn", "Sn", "Sn", "Sn", "Sn", "Sn", "Sn", "Sn", "Sn", "Sn", "Sn", "Sn", "Sn", "Sn", "Sn", "Sn", "Sn", "Sn", "Sn", "Sn", "Sn", "Sn", "Sn", "Sn", "Sn", "Sn", "Sn", "Sn", "Sn", "Sn", "Sn", "Sn", "Sn", "Sn", "Sn", "Sn", "Sn", "Sn"], "cartesian_positions_angstrom": [[8.322, 2.149, -15.3], [8.538, 5.72, -15.531], [8.248, 11.15, -15.502], [4.099, 10.204, -15.29], [4.229, 0.725, -15.342], [4.248, 3.912, -15.304], [4.462, 6.95, -15.229], [1.769, 8.293, -14.218], [7.022, 8.42, -14.334], [1.874, 3.71, -13.643], [6.519, 0.517, -13.602], [2.05, 10.935, -12.347], [6.287, 5.772, -12.381], [2.072, 6.203, -12.109], [6.285, 2.797, -11.894], [6.257, 10.447, -12.229], [2.117, 1.399, -11.946], [4.096, 10.46, -10.353], [4.282, 6.223, -10.328], [0.039, 10.476, -10.327], [-0.098, 6.236, -10.295], [4.184, 2.085, -10.144], [8.386, 2.092, -10.141], [-0.0, 8.367, -8.737], [4.174, 8.353, -8.751], [4.24, 12.469, -8.649], [4.126, 4.216, -8.63], [8.286, 12.489, -8.635], [0.074, 4.215, -8.621], [6.26, -0.029, -7.223], [6.271, 4.176, -7.307], [6.26, 8.356, -7.338], [2.091, 12.519, -7.321], [2.101, 4.208, -7.214], [2.09, 8.354, -7.34], [6.262, 10.402, -5.894], [6.262, 2.104, -5.903], [6.263, 6.266, -5.924], [2.089, 10.442, -5.924], [2.09, 2.065, -5.906], [2.089, 6.309, -5.894], [0.0, 10.439, -4.326], [8.351, 2.088, -4.326], [0.0, 6.264, -4.326], [4.176, 10.439, -4.326], [4.176, 2.088, -4.326], [4.176, 6.264, -4.326], [0.0, 0.0, -2.748], [8.351, 4.176, -2.748], [8.351, 8.351, -2.748], [4.176, 12.527, -2.748], [4.176, 4.176, -2.748], [4.176, 8.351, -2.748], [6.264, 0.0, -1.374], [6.264, 4.176, -1.374], [6.264, 8.351, -1.374], [2.088, 12.527, -1.374], [2.088, 4.176, -1.374], [2.088, 8.351, -1.374], [6.264, 10.439, 0.0], [6.264, 2.088, 0.0], [6.264, 6.264, 0.0], [2.088, 10.439, 0.0], [2.088, 2.088, 0.0], [2.088, 6.264, 0.0], [0.0, 10.439, 1.579], [8.351, 2.088, 1.579], [0.0, 6.264, 1.579], [4.176, 10.439, 1.579], [4.176, 2.088, 1.579], [4.176, 6.264, 1.579], [0.0, 0.0, 3.158], [8.351, 4.176, 3.158], [8.351, 8.351, 3.158], [4.176, 12.527, 3.158], [4.176, 4.176, 3.158], [4.176, 8.351, 3.158], [6.264, 0.0, 4.531], [6.264, 4.176, 4.531], [6.264, 8.351, 4.531], [2.088, 12.527, 4.531], [2.088, 4.176, 4.531], [2.088, 8.351, 4.531], [6.26, 10.438, 5.905], [6.254, 2.092, 5.918], [6.268, 6.261, 5.913], [2.083, 10.44, 5.908], [2.09, 2.092, 5.917], [2.078, 6.258, 5.918], [-0.008, 10.402, 7.478], [4.173, 10.452, 7.476], [4.176, 6.245, 7.48], [-0.005, 2.114, 7.49], [8.345, 6.28, 7.513], [4.169, 2.072, 7.516], [8.316, 12.516, 9.004], [4.171, 8.351, 9.024], [4.181, -0.019, 9.114], [-0.009, 8.354, 9.136], [4.194, 4.169, 9.09], [8.325, 4.192, 9.102], [2.008, 12.439, 10.406], [6.308, 12.491, 10.454], [2.144, 8.357, 10.44], [6.194, 8.351, 10.446], [2.09, 4.267, 10.461], [6.251, 4.188, 10.515], [6.236, 2.07, 11.824], [6.242, 10.409, 11.912], [2.06, 10.399, 11.911], [6.228, 6.284, 11.899], [2.089, 6.317, 11.915], [2.042, 2.081, 11.997], [8.321, 9.682, 13.299], [4.145, 11.079, 13.306], [8.328, 6.842, 13.292], [4.305, 1.383, 13.411], [4.17, 6.314, 13.534], [8.133, 2.008, 13.653], [4.121, 8.042, 15.85], [-0.065, 0.158, 15.848], [4.155, 4.752, 15.93], [-0.081, 3.549, 16.068], [0.03, 6.422, 16.051], [-0.095, 9.791, 16.12], [4.06, 10.967, 16.128], [4.075, 1.873, 16.174], [6.524, 1.635, 17.733], [2.166, 0.151, 17.805], [6.197, 4.769, 18.104], [2.009, 3.297, 18.146], [6.409, 7.873, 17.719], [2.407, 6.397, 17.745], [6.238, 11.039, 18.094], [2.088, 9.501, 18.083], [0.026, 1.764, 20.182], [4.23, 0.296, 20.137], [0.059, 4.966, 20.233], [4.263, 3.37, 20.206], [0.025, 8.037, 20.129], [4.176, 6.525, 20.293], [0.15, 11.223, 20.166], [4.344, 9.581, 20.157], [6.507, 3.179, 22.194], [2.256, 1.619, 22.226], [6.461, 6.299, 22.236], [2.329, 4.748, 22.149], [6.61, 9.454, 22.175], [2.241, 7.923, 22.272], [6.46, -0.009, 22.212], [2.443, 11.016, 22.056], [0.091, 3.362, 24.568], [4.354, 1.994, 24.368], [0.385, 6.522, 24.366], [4.454, 5.144, 24.482], [0.37, 9.694, 24.424], [4.541, 8.307, 24.24], [0.279, 0.244, 24.316], [4.377, 11.422, 24.459]]}}], "notes_on_the_results": {"notes": ["in cells 1 and 2 the two interfaces together are rich in the semiconductor's anions, as the search could choose among a face's endings and add atoms; a real contact with fewer to draw on could have another barrier", "at electron barriers under 0.19 eV the Fermi level is inside r²SCAN's own conduction band, whose electrons may hold the barrier up", "the search could add or remove atoms at the chemical potentials given, as if from a reservoir, and the interface energy includes what that gained; had the two crystals been their only source, with pure elements left over or the alloy's proportions shifted, the same cells would give 0.49 J/m², or less if those elements reacted in turn", "along (001) this ordered alloy is a stack of pure planes, and the search tried only three of each face's four endings, so which parent compound's layer meets the contact, and a surplus of up to a plane, may come from that limit or from only a slight preference"]}, "run_times": ["structure search with the learned potential PET-MAD, 3 runs (83 to 159 atoms): 259 to 436 s each on 16 vCPUs (Intel Xeon).", "r²SCAN relaxation in our DFT code, 2 runs (83 to 101 atoms): 80 to 107 s each on 16 vCPUs (AMD EPYC).", "r²SCAN single point in our DFT code (83 atoms): 453 s on 16 vCPUs (AMD EPYC).", "r²SCAN single point in our DFT code (101 atoms): 120 s on 16 vCPUs (AMD EPYC).", "r²SCAN relaxation in our DFT code (159 atoms): 126 s on 60 vCPUs (AMD EPYC).", "r²SCAN single point in our DFT code (159 atoms): 113 s on 60 vCPUs (AMD EPYC)."]}